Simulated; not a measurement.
{"material": "amorphous Zr₇₁W₂₉ oxide", "family": "optical oxide films and glasses", "design": {"base": "Zr", "second": "W", "second_percent": 29, "third": null, "third_percent": 0, "fourth": null, "fourth_percent": 0}, "nominal_atomic_percent": {"O": 69.6, "W": 8.81, "Zr": 21.58}, "method": "One cell of this glass, which learned potentials quenched from the melt and DFT then relaxed. One cell's values scatter about the glass's. Springs kept the hot anions from pairing. So fast a quench leaves more disorder than a real glass has, and the composition may really crystallise or unmix. VASP then calculated the cells in r²SCAN+rVV10 at one k-point, without spin. A cell counts as relaxed if no force is over 0.15 eV/Å. A learned potential proposes how the ions follow a strain or a field, and directions in which it slides are pinned. That can leave one cell's modulus a fifth too high. The moduli are Voigt's averages, an upper bound. Neighbours are counted within 1.32 times the cation's usual distance to its three nearest anions, and their means are over the cations. The mean bond length averages each kind of bond's median. The formation energy is from the elements' crystals and molecules, whose runs had their own cutoff and k-meshes, with no correction. The electrons' responses are plain r²SCAN's. The spectrum is of independent electrons on a finer mesh, with the empty bands raised by HSE06's shift. Tauc's line is fitted where α is 30,000 to 200,000 per cm, and no gap is given where it ends well below the cells' lowest transitions. The index is at 633 nm, from ε∞ in a finite field, with that spectrum's dispersion.", "check_against_measurements": {"summary": "Against measurements on dense films and bulk glasses of oxides and oxynitrides, this method's mean error, and its root-mean-square error in a change, were: density 1% low and 5% (45 cases); Young's modulus 18% low and 21% (29 cases); index 1% high and 3% (34 cases); dielectric constant κ 3% low and 37% (76 cases); Tauc gap 13% low and 23% (31 cases, and 1 with no value). Over amorphous materials of all sorts, they were 1% high and 2% for 50 bond lengths, and 1% high and 13% for 53 coordination numbers. No formation energy or thermal conductivity was compared.", "properties": {"density": {"bar": "met", "least_change_taken_as_resolved": "12%"}, "Young's modulus": {"bar": "missed, with an error in a change of 21% (23% among films), against a bar of 11% and 64% for predicting no change", "least_change_taken_as_resolved": "26%"}, "refractive index": {"bar": "missed, with an error in a change of 4.1% among films, against a bar of 3.5% and 19% for predicting no change", "least_change_taken_as_resolved": "7%"}, "dielectric constant κ": {"bar": "missed, with an error in a change of 37% (45% among films), against a bar of 15% and 90% for predicting no change", "least_change_taken_as_resolved": "57%"}, "Tauc gap": {"bar": "missed, with an error in a change of 23%, against a bar of 9% and 39% for predicting no change", "least_change_taken_as_resolved": "26%"}, "mean bond length": {"bar": "missed, with an error in a change of 2.7% among films, against a bar of 2% and 22% for predicting no change", "least_change_taken_as_resolved": "4%"}, "mean coordination number": {"bar": "missed, with an error in a change of 13% (15% among films), against a bar of 10% and 69% for predicting no change", "least_change_taken_as_resolved": "17%"}}}, "known_limit": "In the comparison with measurements, five of nine films with much La or Zr had a calculated κ of 1.6 to 1.8 times the measured one, though two of LaLuO₃ had a third too little. So a rise in κ that comes from adding either may not be real.", "atoms_in_the_cell": {"O": 71, "W": 9, "Zr": 22}, "density_g_per_cm3": 5.867, "youngs_modulus_gpa": 95.595, "mean_coordination": 6.097, "mean_bond_length_angstrom": 2.069, "formation_energy_ev_per_atom": -3.157, "static_dielectric_constant": 18.639, "refractive_index": 2.126, "tauc_gap_ev": 4.33, "bulk_modulus_gpa": 77.106, "shear_modulus_gpa": 36.956, "electronic_dielectric_constant": 4.326, "hse06_gap_between_levels_at_gamma_ev": 4.241, "failures": [], "structure_from_the_learned_potential": {"cubic_cell_side_angstrom": 11.191, "positions_angstrom": {"O": [[0.492, 2.071, 2.091], [5.586, 7.039, 6.873], [6.693, 3.168, 10.437], [0.905, 6.858, 3.176], [1.963, 8.051, 0.753], [9.047, 4.747, 11.103], [4.624, 8.418, 4.473], [9.305, 1.272, 7.139], [3.302, 6.204, 7.863], [2.455, 7.202, 5.739], [1.095, 7.878, 8.033], [4.278, 4.584, 0.298], [11.112, 6.194, 5.636], [0.762, 10.408, 6.798], [6.559, 1.969, 4.265], [8.196, 0.195, 3.23], [9.861, 8.621, 3.545], [10.828, 7.765, 10.555], [0.778, 3.946, 4.233], [9.808, 9.964, 9.182], [4.958, 3.9, 4.524], [4.111, 6.937, 1.906], [5.553, 4.372, 6.964], [5.177, 11.17, 3.354], [2.585, 0.961, 3.617], [11.102, 4.8, 1.962], [5.811, 8.943, 10.638], [2.557, 4.456, 6.373], [0.712, 3.907, 8.128], [1.656, 6.046, 9.813], [9.901, 2.192, 4.477], [6.079, 9.997, 8.343], [7.577, 3.108, 6.269], [5.309, 0.774, 0.661], [6.133, 8.706, 2.047], [8.126, 2.745, 1.752], [0.425, 0.523, 10.67], [3.362, 9.485, 2.435], [0.093, 11.097, 3.682], [7.755, 0.233, 0.577], [6.466, 1.066, 6.768], [5.166, 1.158, 9.324], [1.517, 9.633, 9.729], [8.127, 6.113, 6.211], [3.584, 3.493, 9.185], [3.462, 10.402, 11.011], [9.417, 5.822, 3.733], [7.871, 0.417, 9.304], [5.608, 6.055, 9.317], [2.61, 0.797, 8.586], [3.513, 5.798, 3.98], [2.704, 1.741, 0.035], [9.707, 8.486, 6.895], [0.644, 3.645, 10.808], [3.751, 9.355, 7.877], [9.577, 2.188, 9.75], [2.138, 9.388, 4.515], [6.117, 6.145, 3.649], [8.378, 4.161, 8.512], [7.496, 8.441, 4.62], [3.639, 7.681, 10.107], [5.48, 2.976, 1.788], [3.788, 10.76, 5.756], [9.249, 10.627, 5.311], [6.648, 5.306, 1.347], [7.737, 7.385, 8.803], [9.964, 10.43, 1.379], [4.224, 2.103, 6.558], [1.306, 1.813, 6.134], [2.632, 4.007, 2.042], [10.416, 5.988, 8.477]], "W": [[6.12, 7.912, 3.631], [5.753, 2.85, 5.779], [2.162, 0.239, 10.263], [7.582, 4.005, 0.612], [9.774, 10.35, 3.153], [11.157, 5.508, 3.884], [1.046, 3.563, 1.355], [3.529, 10.705, 3.911], [1.407, 7.879, 10.272]], "Zr": [[6.568, 1.206, 2.188], [2.222, 9.07, 6.618], [4.235, 8.604, 0.717], [7.058, 5.663, 7.807], [4.591, 2.574, 10.948], [9.176, 7.375, 5.278], [1.239, 5.92, 7.442], [5.24, 8.109, 8.668], [4.127, 5.759, 5.972], [7.915, 2.149, 8.273], [8.358, 1.31, 5.18], [0.653, 1.844, 4.315], [9.501, 0.275, 10.623], [10.102, 10.541, 7.145], [6.285, 10.91, 10.362], [3.729, 5.458, 9.744], [2.747, 7.627, 3.518], [4.761, 0.114, 7.566], [2.351, 2.809, 7.476], [10.298, 4.133, 9.418], [9.628, 7.825, 8.834], [4.66, 4.895, 2.4]]}}, "structure_relaxed_by_dft": {"cubic_cell_side_angstrom": 11.073, "positions_angstrom": {"O": [[0.29, 2.037, 2.094], [5.498, 6.986, 6.688], [6.708, 3.269, 10.34], [0.675, 7.001, 3.223], [2.073, 7.563, 0.968], [8.955, 4.881, 11.014], [4.43, 8.336, 4.31], [9.054, 1.242, 7.204], [3.268, 6.132, 7.774], [2.201, 7.191, 5.815], [1.218, 7.873, 8.321], [4.305, 4.57, 0.299], [10.898, 6.098, 5.634], [0.689, 10.269, 6.852], [6.747, 2.289, 4.137], [8.132, 0.215, 3.282], [9.636, 8.517, 3.547], [10.716, 7.542, 10.662], [0.759, 3.944, 4.019], [9.81, 9.724, 9.27], [4.524, 3.492, 4.212], [4.398, 6.946, 1.965], [5.304, 4.43, 6.448], [5.127, 0.182, 3.324], [2.486, 1.022, 3.464], [10.936, 4.946, 1.877], [6.058, 8.734, 10.486], [2.441, 4.47, 6.252], [0.687, 3.907, 8.07], [1.651, 5.85, 9.825], [9.73, 2.245, 4.627], [6.094, 9.894, 8.196], [7.146, 2.984, 6.616], [5.368, 0.834, 0.597], [6.151, 8.706, 2.023], [8.2, 2.789, 1.742], [0.546, 0.633, 10.187], [3.393, 9.557, 2.146], [0.062, 10.973, 3.86], [7.746, 0.223, 0.637], [6.137, 0.799, 6.062], [5.599, 1.349, 9.001], [1.626, 9.496, 10.311], [8.045, 5.929, 6.043], [3.578, 3.388, 9.097], [3.947, 10.298, 10.408], [9.207, 5.828, 3.683], [7.982, 0.256, 9.256], [5.598, 5.81, 9.07], [2.774, 0.725, 8.401], [3.168, 5.814, 3.786], [2.853, 1.546, 0.074], [9.584, 8.342, 6.992], [0.673, 3.504, 10.771], [3.776, 9.203, 7.659], [9.401, 2.228, 9.868], [2.089, 9.305, 4.236], [5.753, 5.896, 3.899], [8.379, 4.139, 8.453], [7.212, 8.2, 4.554], [3.74, 7.529, 10.033], [5.602, 3.024, 1.691], [3.611, 10.651, 5.599], [9.056, 10.425, 5.391], [6.649, 5.389, 1.526], [7.55, 7.231, 8.549], [10.023, 10.358, 1.43], [4.102, 2.059, 6.518], [1.249, 1.769, 6.125], [2.619, 3.849, 1.949], [10.339, 5.983, 8.454]], "W": [[5.879, 7.68, 3.484], [5.512, 2.748, 5.541], [2.321, 0.188, 10.076], [7.545, 4.091, 0.711], [9.669, 10.252, 3.188], [10.943, 5.539, 3.851], [0.929, 3.563, 1.452], [3.461, 10.668, 3.723], [1.386, 7.649, 10.319]], "Zr": [[6.626, 1.252, 2.165], [2.215, 9.105, 6.409], [4.44, 8.545, 0.592], [6.918, 5.35, 7.516], [4.668, 2.578, 10.788], [8.968, 7.401, 5.298], [1.19, 5.954, 7.4], [5.314, 7.95, 8.471], [3.932, 5.885, 5.759], [7.702, 2.153, 8.526], [8.195, 1.257, 5.301], [0.552, 1.894, 4.321], [9.546, 0.268, 10.62], [9.901, 10.416, 7.249], [6.301, 10.749, 10.229], [3.724, 5.374, 9.613], [2.59, 7.628, 3.073], [4.741, 0.06, 7.368], [2.299, 2.839, 7.386], [10.22, 4.118, 9.389], [9.403, 7.687, 8.932], [4.563, 4.784, 2.408]]}}, "run_times": ["melt and quench on the learned potential PET-MAD-S 1.6 (with VASP's single points, to correct its pressure), 6 runs (102 atoms): 6,960 to 7,863 s each on 4 vCPUs (AMD EPYC).", "r²SCAN+rVV10 relaxation in VASP, 6 runs (102 atoms): 382 to 1,984 s each on 16 vCPUs (AMD EPYC, Intel Xeon).", "r²SCAN response to a field in VASP, 4 runs (102 atoms): 2,537 to 3,721 s each on 16 vCPUs (AMD EPYC).", "r²SCAN+rVV10 force constants in VASP, 4 runs (102 atoms): 648 to 1,312 s each on 16 vCPUs (AMD EPYC).", "r²SCAN+rVV10 elastic constants in VASP, 6 runs (102 atoms): 834 to 1,888 s each on 16 vCPUs (AMD EPYC, Intel Xeon).", "HSE06 levels in VASP, 4 runs (102 atoms): 299 to 395 s each on 16 vCPUs (AMD EPYC, Intel Xeon).", "r²SCAN optical spectrum in VASP, 4 runs (102 atoms): 798 to 1,631 s each on 16 vCPUs (AMD EPYC, Intel Xeon)."]}